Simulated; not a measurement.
{"formula": "Y2CF2", "space_group": "P-3m1", "property": "infrared spectrum", "method": {"name": "r²SCAN, from the harmonic vibrations at Γ and the Born charges", "program": "dft", "known_error": "In our tests of r²SCAN on 200 measured infrared and Raman lines of 41 crystals, half of the frequencies were within 1.6% and nine in ten within 7%, soft ones worst, but no intensity was compared with a measurement."}, "notes": ["By symmetry, the optical modes are 2A1g + 2Eg, seen in Raman spectra alone; and 2A2u + 2Eu, seen in infrared spectra alone.", "Only a few kinds of bond are examined in naming a mode's motion, so it may also stretch others.", "The lines are at their harmonic, transverse frequencies. Stability away from Γ wasn't calculated. Intensities are areas, averaged over directions and for a mole of the formula as it's written. A relative one has the largest as 100, and is null where symmetry forbids the line. Brackets give the direction of the field that is absorbed. Only the main shares of the kinetic energy are given.", "The remaining notes are on the crystal's structure and ground state.", "The gap in r²SCAN is typically 20 to 30% too narrow, by our tests."], "caution": "Some of these results are doubtful; see the notes after them.", "values": {"infrared_active_lines": 4, "strongest_line_cm-1": 361, "its_intensity_km_per_mol": 2502, "total_intensity_km_per_mol": 5647, "highest_polar_longitudinal_frequency_cm-1": 589, "lines": [{"frequency_cm-1": 139, "symmetry": "Eg", "relative_intensity": null, "raman_active": true, "kinetic_energy": "Y 98%"}, {"frequency_cm-1": 215, "symmetry": "A2u (∥ c)", "relative_intensity": 29, "raman_active": false, "kinetic_energy": "F 77%, Y 20%", "motion": "stretches Y–F"}, {"frequency_cm-1": 217, "symmetry": "Eu (⊥ c)", "relative_intensity": 90, "raman_active": false, "kinetic_energy": "F 71%, Y 21%", "motion": "stretches Y–F"}, {"frequency_cm-1": 252, "symmetry": "A1g", "relative_intensity": null, "raman_active": true, "kinetic_energy": "Y 79%, F 21%"}, {"frequency_cm-1": 326, "symmetry": "Eg", "relative_intensity": null, "raman_active": true, "kinetic_energy": "F 98%", "motion": "stretches Y–F"}, {"frequency_cm-1": 361, "symmetry": "Eu (⊥ c)", "relative_intensity": 100, "raman_active": false, "kinetic_energy": "C 87%", "motion": "stretches Y–C"}, {"frequency_cm-1": 371, "symmetry": "A1g", "relative_intensity": null, "raman_active": true, "kinetic_energy": "F 79%, Y 21%", "motion": "stretches Y–F"}, {"frequency_cm-1": 550, "symmetry": "A2u (∥ c)", "relative_intensity": 7, "raman_active": false, "kinetic_energy": "C 92%", "motion": "stretches Y–C"}]}, "structure": {"cell": {"a": 3.664, "c": 6.322}, "sites": [["Y", "2d", "1/3", "2/3", 0.2141], ["C", "1a", 0, 0, 0], ["F", "2d", "1/3", "2/3", 0.6127]], "relaxed_in": "r²SCAN", "starting_structure": "a calculated one from the Open Quantum Materials Database"}, "ground_state": {"method": "r²SCAN", "program": "dft", "energy_above_hull_meV_per_atom": 0, "magnetic_order": "none"}, "notes_on_the_results": {"notes": ["The second strongest line, at 217 cm⁻¹, is 90% as strong as the strongest, so a small error could make them change places.", "The Born charges, as means over directions and each element's atoms, are 3.61 for Y, −3.73 for C and −1.75 for F. A line's dipole needn't follow from the mean Born charges, since their principal values run from −4.68 to −1.84 for C."]}, "run_times": {"this_property": ["r²SCAN DFPT Γ-point phonons, permittivity and Born charges with their ground state (5 atoms, 243 k-points, further k-points of its own for the field's response): 33 s on 4 vCPUs (AMD EPYC)."]}}